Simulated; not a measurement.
{"formula": "La3Rh2In3Ge", "space_group": "P-62m", "property": "Bader charges", "method": {"name": "r²SCAN, with Bader's analysis of the density", "program": "our DFT code", "known_error": "In our tests on over 100 crystals, our DFT code's and VASP's mean charges of an element differed by 0.01 e in the median, and by about 0.3 e at most, in perchlorates, where our DFT code's match a calculation with all the electrons."}, "notes": ["A Bader charge is not an oxidation state: in a salt it's usually smaller, and in an alloy it also counts how the atoms share the space.", "Our own script averages the atoms' charges, and gives any maximum of the density on a bond between two like atoms of a non-metal or metalloid to those atoms.", "Electrons between the atoms, as in an electride, count as an atom's unless the density has a maximum there."], "values": {"mean_charges_e": {"La": 1.4, "Rh": -1.37, "In": -0.16, "Ge": -0.98}, "mean_basin_volumes_Å3": {"La": 22.6, "Rh": 26.2, "In": 24.3, "Ge": 24.3}}, "structure": {"cell": {"a": 7.771, "c": 4.16}, "sites": [["La", "3f", 0.41, 0, 0], ["Rh", "2d", "1/3", "2/3", 0.5], ["In", "3g", 0.7381, 0, 0.5], ["Ge", "1a", 0, 0, 0]], "relaxed_in": "r²SCAN", "starting_structure": "a calculated one from the Open Quantum Materials Database"}, "ground_state": {"method": "r²SCAN", "program": "our DFT code", "energy_above_hull_meV_per_atom": 107, "magnetic_order": "none"}, "run_times": {"this_property": ["Our DFT code, r²SCAN single point with Bader charges (9 atoms, 588 k-points): 77 s on 4 vCPUs (Intel Xeon)."]}}